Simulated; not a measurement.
{"formula": "La2FeGa10", "space_group": "I4/mmm", "property": "orbital make-up of the electronic states", "method": {"name": "r²SCAN, with Löwdin's projections of the states", "program": "our DFT code", "known_error": "In our tests on 61 crystals, our DFT code and VASP agreed within 0.05 eV on a centre and 1 point on a share nine times in ten, but another choice of orbitals often changes a share by 10 to 60% of itself, and typically moves a centre by 0.1 eV, or by 0.3 for an early metal's d and 0.7 for a metal's p."}, "notes": ["Our DFT code projects the states on free atoms' orbitals, made orthogonal by Löwdin's method, and our own script averages over energy, so counts and shares are approximate.", "A shell's centre is the mean energy of the middle 80% of its filled states, over all its element's atoms, and its marks are the means around their 10% and 90% points. Its count includes its share of the bonds, so a formally empty shell has one too.", "Energies are from the Fermi level, and states are counted down to −12 eV, or −17 for La 5d, Ga 4s and Ga 4p. A shell may have gaps between its marks, so its centre is a mean and needn't be a level. Weight in a distant band can pull a mark far out, and the centre too.", "Densities of states are of both spins, and are converged to about 5%, except beside narrow peaks and in dips. Those at the Fermi level are averaged over about 0.1 eV, so beside a steep edge they take in its tail.", "The rest of the states lies in shells that aren't named, such as most elements' outer s, or in no orbital, as between the atoms. Most metals' empty p shells aren't projected on, so their neighbours' counts and shares take in part of that weight.", "The d shell of La is wide enough to take in part of the neighbours' states, so its weight in the filled states and at the Fermi level can be too high.", "The f shell of La is empty in the free atom, so its count is mixed in from other states, and its weight in the filled states and at the Fermi level depends much on the projection.", "The remaining notes are on the crystal's structure and ground state.", "r²SCAN can give a metal moments that are too large, or that the real one lacks, and can choose the wrong order."], "values": {"filled_shells": {"La 5d": {"electrons_per_atom": 2.1, "centre_eV": -2.86, "lower_mark_eV": -7.7, "upper_mark_eV": -0.7}, "La 4f": {"electrons_per_atom": 0.2, "centre_eV": -1.47, "lower_mark_eV": -4.8, "upper_mark_eV": -0.2}, "Fe 3d": {"electrons_per_atom": 6.7, "centre_eV": -2.61, "lower_mark_eV": -4.2, "upper_mark_eV": -0.9}, "Ga 4s": {"electrons_per_atom": 1.0, "centre_eV": -6.96, "lower_mark_eV": -10.2, "upper_mark_eV": -2.6}, "Ga 4p": {"electrons_per_atom": 2.1, "centre_eV": -3.74, "lower_mark_eV": -8.5, "upper_mark_eV": -1.0}}, "states_at_the_fermi_level_per_eV_per_atom": 0.24, "mean_states_per_eV_per_atom_in_ranges_from_the_fermi_level": {"−1.5 to 0 eV": 0.36, "−0.3 to 0 eV": 0.21, "0 to 0.3 eV": 0.36, "0 to 1.5 eV": 0.56}, "shares_at_the_fermi_level_percent": {"Ga 4p": 40, "Ga 4s": 18, "La 5d": 16, "Fe 3d": 16, "La 4f": 7, "the rest": 4}, "states_at_the_fermi_level_per_eV_per_atom_of_its_element": {"La 5d": 0.24, "La 4f": 0.1, "Fe 3d": 0.48, "Ga 4s": 0.054, "Ga 4p": 0.13}}, "structure": {"cell": {"a": 4.37, "c": 26.23}, "sites": [["La", "4e", 0, 0, 0.144], ["Fe", "2a", 0, 0, 0], ["Ga", "4d", 0, 0.5, 0.25], ["Ga", "4e", 0, 0, 0.3027], ["Ga", "4e", 0, 0, 0.3959], ["Ga", "8g", 0, 0.5, 0.0497]], "relaxed_in": "r²SCAN", "starting_structure": "a calculated one, made by putting other elements into a structure from the Materials Project or the Crystallography Open Database and relaxing it with the learned potential PET-OMat"}, "ground_state": {"method": "r²SCAN", "program": "our DFT code", "energy_above_hull_meV_per_atom": 0, "magnetic_order": "antiferromagnetic"}, "notes_on_the_results": {"notes": ["Within 1.5 eV of the Fermi level the density of states, per eV and atom and averaged over about 0.1 eV, is highest (0.94) at the upper end of that range. Within 1.5 eV of the Fermi level it is lowest (0.20) at −0.25 eV."]}, "run_times": {"this_property": ["Our DFT code, r²SCAN single point with density of states (26 atoms, 6×6×6 k-mesh, 11×11×11 k-mesh for the density of states, spin-polarised): 6.2 min on 16 vCPUs (AMD EPYC)."]}}